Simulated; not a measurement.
{"formula": "Th2B2C3", "space_group": "Pnnm", "property": "relaxed structure and formation energy", "method": {"name": "r²SCAN", "program": "our DFT code", "known_error": "On alloys and other crystals with few anions or none in our tests, it missed measured formation enthalpies by 0.05 eV per atom and volumes by 1.5% on average. Its competing phases and elements may have used any of our builds. Put on one zero, their energies agreed within 0.13 meV per atom in nine of ten, but about one magnetic run in fifty ended in another state."}, "notes": ["A learned potential took the relaxation's first steps, and DFT finished it. No distortion of lower symmetry was looked for, except any that an order of spins or orbitals brings, so the crystal may be unstable against one.", "The values with spin–orbit coupling rest on a further run, with no atom moved. All the others leave it out. In our tests on ThN and ThTe, the coupling raised the formation energy by 0.01 eV per atom in our DFT code, but by 0.06 and 0.03 in VASP.", "The hull is built from a list of measured and predicted phases of these elements, in the same method. Most of those were relaxed by a learned potential and then loosely by DFT, which in a few left the potential's cell as it was.", "In our tests the cohesive energies of Th to Cm missed by up to 1 eV per atom.", "The states at the Fermi level are averaged over about 0.1 eV.", "A label such as C1 counts that element's sites, in the structure's order.", "The formation energy is relative to fcc Th, α-rhombohedral B and graphite.", "Our list of phases has no other structure of this formula, so none was compared.", "Thorium has no stable isotope, so this crystal is radioactive."], "values": {"formation_energy_eV_per_atom": -0.538, "energy_above_hull_meV_per_atom": 0, "cohesive_energy_eV_per_atom": 7.27, "band_gap_eV": 0.0, "states_at_fermi_level_per_eV_per_atom": 0.18, "unenhanced_sommerfeld_coefficient_mJ_per_K2_per_mol_of_atoms": 0.43, "density_g_per_cm3": 9.02, "volume_Å3_per_atom": 13.72, "magnetic_order": "none", "formation_energy_with_spin_orbit_eV_per_atom": -0.536, "band_gap_with_spin_orbit_eV": 0.0, "states_at_fermi_level_with_spin_orbit_per_eV_per_atom": 0.18, "dimensions_of_bonding": 3, "is_polar": false, "nearest_neighbours_Å": {"B–C": 1.49, "Th–C": 2.49}, "neighbours": {"Th": "7 C at 2.49 to 2.83 Å, 7 B (6 at 2.90 to 3.24 and 1 at 4.00 Å) and 9 Th at 3.66 to 4.00 Å [2 more B at 4.52 Å]", "B": "2 C at 1.49 and 1.53 Å (126° apart) and 1 B at 1.91 Å", "C1": "2 B at 1.49 Å (180° apart) and 4 Th at 2.69 Å", "C2": "1 B at 1.53 Å and 5 Th (1 at 2.49, 2 at 2.63 and 2 at 2.83 Å)"}, "lowest_mixture_of_other_formulas": [{"formula": "Th3B2C4", "space_group": "Immm", "share_of_atoms": 0.643, "formation_energy_eV_per_atom": -0.538, "structure_is_by_analogy": true}, {"formula": "ThB2C", "space_group": "R-3m", "share_of_atoms": 0.286, "formation_energy_eV_per_atom": -0.591, "structure_is_from": "the Materials Project"}, {"formula": "C", "share_of_atoms": 0.071}], "energy_above_that_mixture_meV_per_atom": -23}, "structure": {"cell": {"a": 3.997, "b": 13.129, "c": 3.66}, "sites": [["Th", "4g", 0.3571, 0.3562, 0], ["B", "4g", 0.3311, 0.0515, 0], ["C", "2a", 0, 0, 0], ["C", "4g", 0.3915, 0.1666, 0]], "relaxed_in": "r²SCAN", "before_relaxation": {"source": "a calculated one from the Open Quantum Materials Database", "space_group": "Pnnm", "cell": {"a": 3.991, "b": 13.121, "c": 3.647}, "sites": [["Th", "4g", 0.357, 0.3563, 0], ["B", "4g", 0.3332, 0.0513, 0], ["C", "2a", 0, 0, 0], ["C", "4g", 0.3904, 0.1671, 0]]}}, "notes_on_the_results": {"notes": ["Through its 7 C, Th shares faces with 2 Th, edges with 7 Th, and corners with 6 Th. That count leaves out B.", "The relaxed crystal is itself among the listed phases, one from OQMD.", "No moments survive from a start with parallel spins.", "Its electrons could fill whole bands, but these overlap the next by at least 0.97 eV."]}, "run_times": {"relaxation_and_ground_state": ["Our DFT code, r²SCAN single point, 3 runs (14 atoms): from 10 s (168 k-points, light settings) to 17 s (168 k-points, spin-polarised, light settings) on 4 vCPUs, summing to 44 s.", "Our DFT code, r²SCAN single point (14 atoms, 462 k-points): 9 s on 16 vCPUs (AMD EPYC).", "Our DFT code, r²SCAN relaxation (14 atoms, 196 k-points, 8 steps): 20 s on 4 vCPUs (AMD EPYC 9R45).", "Our DFT code, r²SCAN single point with band energies (14 atoms, 224 k-points, bands at 240 k-points): 26 s on 4 vCPUs (AMD EPYC).", "Our DFT code, r²SCAN single point with density of states (14 atoms, 96 k-points, 768-point k-mesh for the density of states): 7 s on 16 vCPUs (AMD EPYC).", "Our DFT code, r²SCAN+SOC single point with density of states (14 atoms, 96 k-points, 768-point k-mesh for the density of states): 34 s on 16 vCPUs (AMD EPYC).", "Together these used 19 vCPU-minutes."]}}